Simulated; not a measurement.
{"material": "amorphous Nb₀.₆Hf₀.₄O₁.₄N₀.₆ on GaN", "family": "amorphous insulators on GaN and silicon carbide", "design": {"channel": "GaN", "host": "Nb", "guest": "Hf", "share": 0.4, "nitrogen": 0.3}, "what": "one periodic stack of amorphous Nb₀.₆Hf₀.₄O₁.₄N₀.₆ and GaN(0001), with two interfaces", "formula": "Ga120Hf14Nb21H18N143O55", "method": "Quenched from the melt with the learned potential PET-MAD, and partly relaxed in r²SCAN with the channel's inner planes held. The barriers use this stack's line-up, HSE06 edges for the channel, and dielectric-dependent PBE0 edges for the vibrating glass. The channel is two mirrored halves, whose backs are capped with hydrogen and face each other across a gap.", "check_against_measurements": {"summary": "Barriers for holes were compared with 18 photoemission values from three groups, mostly of simple oxides on GaN. A change of insulator within one group's values was 0.63 eV off, against 1.03 eV for predicting no change, but among the metal oxides alone it was hardly better than predicting no change. Barriers for electrons failed the same check (1.6 eV off, no better than no change), and oxynitrides, the interface's own dipole and the other properties are unchecked.", "properties": {"barrier for holes": {"bar": "missed, with an error in a change of 0.63 eV, where 0.5 was allowed and predicting no change gives 1.03", "least_change_taken_as_resolved": "0.65 eV"}}, "failed": {"barrier for electrons": "an error in a change of 1.63 eV, against a bar of 0.50 and 1.60 for predicting no change"}}, "known_limit": "Against 12 measured cases on GaN and SiC, ten of this method's conduction edges were within about 0.8 eV, as often high as low. MgO's was about 3 eV too low, and that of an oxide of Al and Ti 1.5 eV too high. So a change in the barrier for electrons between insulators was no better than predicting none.", "caveats": ["By our own rule, a cell is partly crystallised if its cations' strongest Bragg peak is over half a perfect crystal's. Glassy ones have 0.15 to 0.4 of it, and some lie between.", "The hybrid's gaps of these glasses can miss those of real films by about 2 eV either way. Silica's is 9.9 eV against a measured 8.9 (Afanas'ev and Stesmans, 2000), and MgO's barriers on GaN are 2.3 eV for holes and 0.1 for electrons, against a measured 1.2 and 2.8 (Supardan and colleagues, 2019)."], "quench_ps": 13.8, "partly_crystallised": false, "strongest_bragg_peak_of_the_cations": 0.295, "barriers_ev": {"electrons": 0.65, "holes": -0.39}, "r2scan_gap_at_one_k_point_ev": 1.98, "largest_force_left_ev_angstrom": 0.125, "structure_from_learned_potential": {"lattice_angstrom": [[9.567, 5.524, 0.0], [-9.567, 5.524, 0.0], [0.0, 0.0, 44.719]], "sites_fractional": [["Ga", 0.0033, 0.4992, 0.627], ["Ga", 0.1696, 0.8313, 0.6286], ["Ga", 0.9957, 0.9944, 0.6274], ["Ga", 0.1647, 0.3308, 0.6259], ["Ga", 0.3323, 0.6653, 0.6268], ["Ga", 0.3264, 0.1606, 0.6261], ["Ga", 0.4957, 0.4946, 0.6306], ["Ga", 0.667, 0.8277, 0.6299], ["Ga", 0.5038, 0.0015, 0.6317], ["Ga", 0.6645, 0.3292, 0.6202], ["Ga", 0.8344, 0.6647, 0.6254], ["Ga", 0.834, 0.1629, 0.6282], ["N", 0.167, 0.6654, 0.6121], ["N", 0.3372, 0.9983, 0.6134], ["N", 0.1616, 0.1624, 0.6117], ["N", 0.3335, 0.4976, 0.6135], ["N", 0.5028, 0.835, 0.615], ["N", 0.4971, 0.3302, 0.6138], ["N", 0.6623, 0.6587, 0.6137], ["N", 0.8292, 0.9953, 0.6133], ["N", 0.6677, 0.1639, 0.6133], ["N", 0.8334, 0.4961, 0.6131], ["N", 0.0033, 0.8316, 0.6128], ["N", 0.997, 0.3302, 0.6132], ["Ga", 0.1673, 0.6674, 0.5691], ["Ga", 0.3342, 0.9991, 0.5699], ["Ga", 0.1654, 0.1657, 0.5688], ["Ga", 0.3338, 0.5, 0.5696], ["Ga", 0.501, 0.8344, 0.5705], ["Ga", 0.4979, 0.3335, 0.5689], ["Ga", 0.6652, 0.6658, 0.5699], ["Ga", 0.8326, 0.9988, 0.5697], ["Ga", 0.6663, 0.1637, 0.5689], ["Ga", 0.8351, 0.501, 0.5684], ["Ga", 0.0018, 0.8342, 0.5693], ["Ga", 0.9994, 0.3327, 0.5694], ["N", 0.0, 0.5, 0.555], ["N", 0.1667, 0.8333, 0.555], ["N", 0.0, 0.0, 0.555], ["N", 0.1667, 0.3333, 0.555], ["N", 0.3333, 0.6667, 0.555], ["N", 0.3333, 0.1667, 0.555], ["N", 0.5, 0.5, 0.555], ["N", 0.6667, 0.8333, 0.555], ["N", 0.5, 0.0, 0.555], ["N", 0.6667, 0.3333, 0.555], ["N", 0.8333, 0.6667, 0.555], ["N", 0.8333, 0.1667, 0.555], ["Ga", 0.0, 0.5, 0.5113], ["Ga", 0.1667, 0.8333, 0.5113], ["Ga", 0.0, 0.0, 0.5113], ["Ga", 0.1667, 0.3333, 0.5113], ["Ga", 0.3333, 0.6667, 0.5113], ["Ga", 0.3333, 0.1667, 0.5113], ["Ga", 0.5, 0.5, 0.5113], ["Ga", 0.6667, 0.8333, 0.5113], ["Ga", 0.5, 0.0, 0.5113], ["Ga", 0.6667, 0.3333, 0.5113], ["Ga", 0.8333, 0.6667, 0.5113], ["Ga", 0.8333, 0.1667, 0.5113], ["N", 0.1667, 0.6667, 0.4969], ["N", 0.3333, 1.0, 0.4969], ["N", 0.1667, 0.1667, 0.4969], ["N", 0.3333, 0.5, 0.4969], ["N", 0.5, 0.8333, 0.4969], ["N", 0.5, 0.3333, 0.4969], ["N", 0.6667, 0.6667, 0.4969], ["N", 0.8333, 1.0, 0.4969], ["N", 0.6667, 0.1667, 0.4969], ["N", 0.8333, 0.5, 0.4969], ["N", 0.0, 0.8333, 0.4969], ["N", 1.0, 0.3333, 0.4969], ["Ga", 0.1667, 0.6667, 0.4532], ["Ga", 0.3333, 1.0, 0.4532], ["Ga", 0.1667, 0.1667, 0.4532], ["Ga", 0.3333, 0.5, 0.4532], ["Ga", 0.5, 0.8333, 0.4532], ["Ga", 0.5, 0.3333, 0.4532], ["Ga", 0.6667, 0.6667, 0.4532], ["Ga", 0.8333, 1.0, 0.4532], ["Ga", 0.6667, 0.1667, 0.4532], ["Ga", 0.8333, 0.5, 0.4532], ["Ga", 0.0, 0.8333, 0.4532], ["Ga", 1.0, 0.3333, 0.4532], ["N", 0.0, 0.5, 0.4389], ["N", 0.1667, 0.8333, 0.4389], ["N", 0.0, 0.0, 0.4389], ["N", 0.1667, 0.3333, 0.4389], ["N", 0.3333, 0.6667, 0.4389], ["N", 0.3333, 0.1667, 0.4389], ["N", 0.5, 0.5, 0.4389], ["N", 0.6667, 0.8333, 0.4389], ["N", 0.5, 0.0, 0.4389], ["N", 0.6667, 0.3333, 0.4389], ["N", 0.8333, 0.6667, 0.4389], ["N", 0.8333, 0.1667, 0.4389], ["Ga", 0.0, 0.5, 0.3951], ["Ga", 0.1667, 0.8333, 0.3951], ["Ga", 0.0, 0.0, 0.3951], ["Ga", 0.1667, 0.3333, 0.3951], ["Ga", 0.3333, 0.6667, 0.3951], ["Ga", 0.3333, 0.1667, 0.3951], ["Ga", 0.5, 0.5, 0.3951], ["Ga", 0.6667, 0.8333, 0.3951], ["Ga", 0.5, 0.0, 0.3951], ["Ga", 0.6667, 0.3333, 0.3951], ["Ga", 0.8333, 0.6667, 0.3951], ["Ga", 0.8333, 0.1667, 0.3951], ["N", 0.1667, 0.6667, 0.3808], ["N", 0.3333, 1.0, 0.3808], ["N", 0.1667, 0.1667, 0.3808], ["N", 0.3333, 0.5, 0.3808], ["N", 0.5, 0.8333, 0.3808], ["N", 0.5, 0.3333, 0.3808], ["N", 0.6667, 0.6667, 0.3808], ["N", 0.8333, 1.0, 0.3808], ["N", 0.6667, 0.1667, 0.3808], ["N", 0.8333, 0.5, 0.3808], ["N", 0.0, 0.8333, 0.3808], ["N", 1.0, 0.3333, 0.3808], ["H", 0.3333, 1.0, 0.358], ["H", 0.1667, 0.1667, 0.358], ["H", 0.3333, 0.5, 0.358], ["H", 0.5, 0.8333, 0.358], ["H", 0.6667, 0.6667, 0.358], ["H", 0.6667, 0.1667, 0.358], ["H", 0.8333, 0.5, 0.358], ["H", 0.0, 0.8333, 0.358], ["H", 1.0, 0.3333, 0.358], ["Ga", 0.9965, 0.499, 0.0013], ["Ga", 0.1623, 0.8337, 0.0016], ["Ga", 0.9987, 0.0001, 0.0007], ["Ga", 0.165, 0.3336, 0.999], ["Ga", 0.3307, 0.6654, 0.0023], ["Ga", 0.3283, 0.1667, 0.9968], ["Ga", 0.4943, 0.4982, 0.999], ["Ga", 0.6637, 0.8325, 0.9981], ["Ga", 0.497, 0.0012, 0.0013], ["Ga", 0.6615, 0.3311, 0.9995], ["Ga", 0.8303, 0.6667, 0.0022], ["Ga", 0.8321, 0.1669, 0.0006], ["N", 0.1633, 0.6668, 0.0145], ["N", 0.33, 0.0022, 0.0141], ["N", 0.1651, 0.1672, 0.014], ["N", 0.3305, 0.4981, 0.015], ["N", 0.4989, 0.8342, 0.0138], ["N", 0.4949, 0.3315, 0.0133], ["N", 0.6609, 0.6652, 0.0134], ["N", 0.8301, 0.9977, 0.0135], ["N", 0.6644, 0.1672, 0.0148], ["N", 0.8283, 0.4976, 0.0141], ["N", 0.9971, 0.8339, 0.0155], ["N", 0.9993, 0.3338, 0.0142], ["Ga", 0.1663, 0.6668, 0.0585], ["Ga", 0.3331, 0.0014, 0.0579], ["Ga", 0.1674, 0.1671, 0.0576], ["Ga", 0.3331, 0.4988, 0.0582], ["Ga", 0.5007, 0.8338, 0.058], ["Ga", 0.4989, 0.3327, 0.0573], ["Ga", 0.6651, 0.6664, 0.0577], ["Ga", 0.8328, 0.9994, 0.0577], ["Ga", 0.6666, 0.1672, 0.0582], ["Ga", 0.8322, 0.4991, 0.0582], ["Ga", 0.0, 0.834, 0.0588], ["Ga", 0.0006, 0.3332, 0.058], ["N", 0.0, 0.5, 0.0724], ["N", 0.1667, 0.8333, 0.0724], ["N", 0.0, 0.0, 0.0724], ["N", 0.1667, 0.3333, 0.0724], ["N", 0.3333, 0.6667, 0.0724], ["N", 0.3333, 0.1667, 0.0724], ["N", 0.5, 0.5, 0.0724], ["N", 0.6667, 0.8333, 0.0724], ["N", 0.5, 0.0, 0.0724], ["N", 0.6667, 0.3333, 0.0724], ["N", 0.8333, 0.6667, 0.0724], ["N", 0.8333, 0.1667, 0.0724], ["Ga", 0.0, 0.5, 0.1162], ["Ga", 0.1667, 0.8333, 0.1162], ["Ga", 0.0, 0.0, 0.1162], ["Ga", 0.1667, 0.3333, 0.1162], ["Ga", 0.3333, 0.6667, 0.1162], ["Ga", 0.3333, 0.1667, 0.1162], ["Ga", 0.5, 0.5, 0.1162], ["Ga", 0.6667, 0.8333, 0.1162], ["Ga", 0.5, 0.0, 0.1162], ["Ga", 0.6667, 0.3333, 0.1162], ["Ga", 0.8333, 0.6667, 0.1162], ["Ga", 0.8333, 0.1667, 0.1162], ["N", 0.1667, 0.6667, 0.1305], ["N", 0.3333, 1.0, 0.1305], ["N", 0.1667, 0.1667, 0.1305], ["N", 0.3333, 0.5, 0.1305], ["N", 0.5, 0.8333, 0.1305], ["N", 0.5, 0.3333, 0.1305], ["N", 0.6667, 0.6667, 0.1305], ["N", 0.8333, 1.0, 0.1305], ["N", 0.6667, 0.1667, 0.1305], ["N", 0.8333, 0.5, 0.1305], ["N", 0.0, 0.8333, 0.1305], ["N", 1.0, 0.3333, 0.1305], ["Ga", 0.1667, 0.6667, 0.1742], ["Ga", 0.3333, 1.0, 0.1742], ["Ga", 0.1667, 0.1667, 0.1742], ["Ga", 0.3333, 0.5, 0.1742], ["Ga", 0.5, 0.8333, 0.1742], ["Ga", 0.5, 0.3333, 0.1742], ["Ga", 0.6667, 0.6667, 0.1742], ["Ga", 0.8333, 1.0, 0.1742], ["Ga", 0.6667, 0.1667, 0.1742], ["Ga", 0.8333, 0.5, 0.1742], ["Ga", 0.0, 0.8333, 0.1742], ["Ga", 1.0, 0.3333, 0.1742], ["N", 0.0, 0.5, 0.1885], ["N", 0.1667, 0.8333, 0.1885], ["N", 0.0, 0.0, 0.1885], ["N", 0.1667, 0.3333, 0.1885], ["N", 0.3333, 0.6667, 0.1885], ["N", 0.3333, 0.1667, 0.1885], ["N", 0.5, 0.5, 0.1885], ["N", 0.6667, 0.8333, 0.1885], ["N", 0.5, 0.0, 0.1885], ["N", 0.6667, 0.3333, 0.1885], ["N", 0.8333, 0.6667, 0.1885], ["N", 0.8333, 0.1667, 0.1885], ["Ga", 0.0, 0.5, 0.2323], ["Ga", 0.1667, 0.8333, 0.2323], ["Ga", 0.0, 0.0, 0.2323], ["Ga", 0.1667, 0.3333, 0.2323], ["Ga", 0.3333, 0.6667, 0.2323], ["Ga", 0.3333, 0.1667, 0.2323], ["Ga", 0.5, 0.5, 0.2323], ["Ga", 0.6667, 0.8333, 0.2323], ["Ga", 0.5, 0.0, 0.2323], ["Ga", 0.6667, 0.3333, 0.2323], ["Ga", 0.8333, 0.6667, 0.2323], ["Ga", 0.8333, 0.1667, 0.2323], ["N", 0.1667, 0.6667, 0.2466], ["N", 0.3333, 1.0, 0.2466], ["N", 0.1667, 0.1667, 0.2466], ["N", 0.3333, 0.5, 0.2466], ["N", 0.5, 0.8333, 0.2466], ["N", 0.5, 0.3333, 0.2466], ["N", 0.6667, 0.6667, 0.2466], ["N", 0.8333, 1.0, 0.2466], ["N", 0.6667, 0.1667, 0.2466], ["N", 0.8333, 0.5, 0.2466], ["N", 0.0, 0.8333, 0.2466], ["N", 1.0, 0.3333, 0.2466], ["H", 0.3333, 1.0, 0.2694], ["H", 0.1667, 0.1667, 0.2694], ["H", 0.3333, 0.5, 0.2694], ["H", 0.5, 0.8333, 0.2694], ["H", 0.6667, 0.6667, 0.2694], ["H", 0.6667, 0.1667, 0.2694], ["H", 0.8333, 0.5, 0.2694], ["H", 0.0, 0.8333, 0.2694], ["H", 1.0, 0.3333, 0.2694], ["Hf", 0.1318, 0.8265, 0.8722], ["O", 0.8545, 0.6743, 0.6664], ["O", 0.705, 0.7966, 0.8671], ["O", 0.4836, 0.744, 0.7648], ["O", 0.8192, 0.3462, 0.905], ["Hf", 0.448, 0.9201, 0.7479], ["Nb", 0.1471, 0.17, 0.9341], ["O", 0.016, 0.0062, 0.9585], ["O", 0.5811, 0.688, 0.8103], ["O", 0.4932, 0.1496, 0.9105], ["N", 0.3172, 0.1619, 0.9526], ["O", 0.1468, 0.3019, 0.6669], ["Nb", 0.6471, 0.8261, 0.915], ["O", 0.8518, 0.9127, 0.8169], ["O", 0.3947, 0.9128, 0.791], ["O", 0.8426, 0.103, 0.7339], ["Nb", 0.9367, 0.7285, 0.7497], ["N", 0.0335, 0.6566, 0.7258], ["O", 0.6407, 0.316, 0.9575], ["O", 0.9238, 0.1953, 0.8003], ["O", 0.8023, 0.3126, 0.7203], ["O", 0.8148, 0.1532, 0.6696], ["O", 0.5271, 0.2802, 0.7076], ["O", 0.4883, 0.0139, 0.9594], ["N", 0.991, 0.5717, 0.7872], ["Nb", 0.3449, 0.0149, 0.6882], ["O", 0.5956, 0.9143, 0.7174], ["O", 0.4755, 0.6563, 0.9103], ["O", 0.9871, 0.5027, 0.9595], ["N", 0.522, 0.0408, 0.6743], ["O", 0.7513, 0.6757, 0.7253], ["Hf", 0.4987, 0.3422, 0.9309], ["Nb", 0.6408, 0.317, 0.7457], ["Nb", 0.1358, 0.1506, 0.6863], ["O", 0.4834, 0.8548, 0.8487], ["Hf", 0.9272, 0.0082, 0.8627], ["O", 0.3036, 0.9919, 0.8504], ["Nb", 0.3137, 0.5127, 0.9333], ["N", 0.3189, 0.1456, 0.7877], ["N", 0.672, 0.2911, 0.7882], ["Hf", 0.7143, 0.3819, 0.868], ["N", 0.2874, 0.1386, 0.6678], ["Hf", 0.9745, 0.4575, 0.7461], ["N", 0.8685, 0.399, 0.8351], ["N", 0.1713, 0.3968, 0.8404], ["Hf", 0.1447, 0.272, 0.7984], ["N", 0.9923, 0.6746, 0.9082], ["O", 0.6553, 0.8275, 0.9563], ["Hf", 0.0942, 0.5265, 0.8224], ["Hf", 0.2913, 0.5544, 0.7577], ["Hf", 0.7541, 0.1758, 0.8225], ["N", 0.586, 0.1851, 0.8489], ["Nb", 0.9689, 0.8162, 0.9324], ["O", 0.9927, 0.8862, 0.7231], ["Nb", 0.4759, 0.8141, 0.8084], ["O", 0.8056, 0.0909, 0.8551], ["O", 0.7802, 0.6503, 0.7878], ["N", 0.2443, 0.2244, 0.7237], ["O", 0.143, 0.4934, 0.7225], ["N", 0.3798, 0.2883, 0.8468], ["Hf", 0.6074, 0.6413, 0.7622], ["O", 0.1595, 0.8458, 0.9599], ["Nb", 0.4283, 0.3801, 0.7112], ["O", 0.143, 0.9678, 0.9117], ["Nb", 0.8323, 0.0234, 0.7736], ["O", 0.0287, 0.5253, 0.6674], ["Nb", 0.9932, 0.5092, 0.9194], ["O", 0.7613, 0.843, 0.7609], ["O", 0.544, 0.4235, 0.7514], ["O", 0.3288, 0.6579, 0.6682], ["O", 0.4672, 0.4604, 0.6717], ["N", 0.0648, 0.1599, 0.8945], ["Nb", 0.1536, 0.6598, 0.6938], ["O", 0.3247, 0.4206, 0.7795], ["N", 0.1722, 0.3307, 0.956], ["O", 0.0776, 0.8644, 0.7746], ["O", 0.0517, 0.1002, 0.7702], ["O", 0.8541, 0.6987, 0.9615], ["N", 0.6296, 0.9847, 0.9072], ["O", 0.3303, 0.7461, 0.7218], ["O", 0.0926, 0.4138, 0.7771], ["Nb", 0.4054, 0.1597, 0.8275], ["N", 0.9746, 0.9826, 0.6702], ["Nb", 0.2159, 0.2899, 0.8653], ["O", 0.2909, 0.6442, 0.8016], ["Nb", 0.8049, 0.4847, 0.8017], ["O", 0.3226, 0.6354, 0.9615], ["N", 0.2028, 0.8316, 0.671], ["Nb", 0.7165, 0.1132, 0.7051], ["O", 0.7353, 0.5428, 0.8399], ["O", 0.0999, 0.1331, 0.8367], ["N", 0.6709, 0.7934, 0.6719], ["O", 0.1606, 0.509, 0.9098], ["N", 0.6609, 0.9914, 0.7932], ["Hf", 0.4871, 0.7222, 0.697], ["Nb", 0.3184, 0.9793, 0.9353], ["O", 0.8032, 0.4972, 0.7506], ["Nb", 0.1973, 0.0491, 0.7574], ["N", 0.3114, 0.8727, 0.9023], ["Hf", 0.4853, 0.9966, 0.877], ["O", 0.9677, 0.8398, 0.8575], ["O", 0.5885, 0.1185, 0.7388], ["N", 0.3104, 0.9886, 0.7305], ["O", 0.3249, 0.3504, 0.908], ["N", 0.4495, 0.5638, 0.7261], ["O", 0.8484, 0.864, 0.9121], ["Hf", 0.6733, 0.1623, 0.9348], ["O", 0.475, 0.4826, 0.957], ["Nb", 0.8358, 0.8008, 0.6895], ["Nb", 0.7467, 0.734, 0.8324], ["O", 0.626, 0.4424, 0.8982], ["O", 0.128, 0.6716, 0.8512], ["O", 0.8149, 0.1701, 0.9603]]}, "structure_after_r2scan": {"lattice_angstrom": [[9.567, 5.524, 0.0], [-9.567, 5.524, 0.0], [0.0, 0.0, 44.719]], "sites_fractional": [["Ga", 0.0049, 0.5006, 0.6273], ["Ga", 0.1713, 0.8327, 0.6293], ["Ga", 0.9964, 0.9954, 0.6283], ["Ga", 0.1658, 0.332, 0.626], ["Ga", 0.334, 0.6662, 0.627], ["Ga", 0.3274, 0.1616, 0.6261], ["Ga", 0.4977, 0.4954, 0.6306], ["Ga", 0.6687, 0.8285, 0.6303], ["Ga", 0.5049, 0.0036, 0.6315], ["Ga", 0.6658, 0.33, 0.621], ["Ga", 0.8357, 0.6662, 0.6259], ["Ga", 0.8345, 0.1638, 0.6289], ["N", 0.1687, 0.6669, 0.6124], ["N", 0.3376, 0.9992, 0.6133], ["N", 0.1621, 0.1634, 0.6119], ["N", 0.3351, 0.4985, 0.6136], ["N", 0.5043, 0.8357, 0.615], ["N", 0.4985, 0.331, 0.6136], ["N", 0.664, 0.6597, 0.6138], ["N", 0.8305, 0.9967, 0.6137], ["N", 0.6697, 0.1654, 0.6133], ["N", 0.8349, 0.4975, 0.6134], ["N", 0.0046, 0.833, 0.6131], ["N", 0.9978, 0.3312, 0.6134], ["Ga", 0.1676, 0.6678, 0.5694], ["Ga", 0.3341, 0.999, 0.57], ["Ga", 0.1652, 0.1656, 0.569], ["Ga", 0.334, 0.5002, 0.5698], ["Ga", 0.5014, 0.8345, 0.5708], ["Ga", 0.4982, 0.3336, 0.5691], ["Ga", 0.6655, 0.666, 0.5701], ["Ga", 0.8327, 0.999, 0.5701], ["Ga", 0.6666, 0.164, 0.5692], ["Ga", 0.8351, 0.5012, 0.5688], ["Ga", 0.0021, 0.8346, 0.5697], ["Ga", 0.9993, 0.3327, 0.5697], ["N", 0.0, 0.5, 0.555], ["N", 0.1667, 0.8333, 0.555], ["N", 0.0, 0.0, 0.555], ["N", 0.1667, 0.3333, 0.555], ["N", 0.3333, 0.6667, 0.555], ["N", 0.3333, 0.1667, 0.555], ["N", 0.5, 0.5, 0.555], ["N", 0.6667, 0.8333, 0.555], ["N", 0.5, 0.0, 0.555], ["N", 0.6667, 0.3333, 0.555], ["N", 0.8333, 0.6667, 0.555], ["N", 0.8333, 0.1667, 0.555], ["Ga", 0.0, 0.5, 0.5113], ["Ga", 0.1667, 0.8333, 0.5113], ["Ga", 0.0, 0.0, 0.5113], ["Ga", 0.1667, 0.3333, 0.5113], ["Ga", 0.3333, 0.6667, 0.5113], ["Ga", 0.3333, 0.1667, 0.5113], ["Ga", 0.5, 0.5, 0.5113], ["Ga", 0.6667, 0.8333, 0.5113], ["Ga", 0.5, 0.0, 0.5113], ["Ga", 0.6667, 0.3333, 0.5113], ["Ga", 0.8333, 0.6667, 0.5113], ["Ga", 0.8333, 0.1667, 0.5113], ["N", 0.1667, 0.6667, 0.4969], ["N", 0.3333, 1.0, 0.4969], ["N", 0.1667, 0.1667, 0.4969], ["N", 0.3333, 0.5, 0.4969], ["N", 0.5, 0.8333, 0.4969], ["N", 0.5, 0.3333, 0.4969], ["N", 0.6667, 0.6667, 0.4969], ["N", 0.8333, 1.0, 0.4969], ["N", 0.6667, 0.1667, 0.4969], ["N", 0.8333, 0.5, 0.4969], ["N", 0.0, 0.8333, 0.4969], ["N", 1.0, 0.3333, 0.4969], ["Ga", 0.1667, 0.6667, 0.4532], ["Ga", 0.3333, 1.0, 0.4532], ["Ga", 0.1667, 0.1667, 0.4532], ["Ga", 0.3333, 0.5, 0.4532], ["Ga", 0.5, 0.8333, 0.4532], ["Ga", 0.5, 0.3333, 0.4532], ["Ga", 0.6667, 0.6667, 0.4532], ["Ga", 0.8333, 1.0, 0.4532], ["Ga", 0.6667, 0.1667, 0.4532], ["Ga", 0.8333, 0.5, 0.4532], ["Ga", 0.0, 0.8333, 0.4532], ["Ga", 1.0, 0.3333, 0.4532], ["N", 0.0, 0.5, 0.4389], ["N", 0.1667, 0.8333, 0.4389], ["N", 0.0, 0.0, 0.4389], ["N", 0.1667, 0.3333, 0.4389], ["N", 0.3333, 0.6667, 0.4389], ["N", 0.3333, 0.1667, 0.4389], ["N", 0.5, 0.5, 0.4389], ["N", 0.6667, 0.8333, 0.4389], ["N", 0.5, 0.0, 0.4389], ["N", 0.6667, 0.3333, 0.4389], ["N", 0.8333, 0.6667, 0.4389], ["N", 0.8333, 0.1667, 0.4389], ["Ga", 0.0, 0.5, 0.3951], ["Ga", 0.1667, 0.8333, 0.3951], ["Ga", 0.0, 0.0, 0.3951], ["Ga", 0.1667, 0.3333, 0.3951], ["Ga", 0.3333, 0.6667, 0.3951], ["Ga", 0.3333, 0.1667, 0.3951], ["Ga", 0.5, 0.5, 0.3951], ["Ga", 0.6667, 0.8333, 0.3951], ["Ga", 0.5, 0.0, 0.3951], ["Ga", 0.6667, 0.3333, 0.3951], ["Ga", 0.8333, 0.6667, 0.3951], ["Ga", 0.8333, 0.1667, 0.3951], ["N", 0.1667, 0.6667, 0.3808], ["N", 0.3333, 1.0, 0.3808], ["N", 0.1667, 0.1667, 0.3808], ["N", 0.3333, 0.5, 0.3808], ["N", 0.5, 0.8333, 0.3808], ["N", 0.5, 0.3333, 0.3808], ["N", 0.6667, 0.6667, 0.3808], ["N", 0.8333, 1.0, 0.3808], ["N", 0.6667, 0.1667, 0.3808], ["N", 0.8333, 0.5, 0.3808], ["N", 0.0, 0.8333, 0.3808], ["N", 1.0, 0.3333, 0.3808], ["H", 0.3333, 1.0, 0.358], ["H", 0.1667, 0.1667, 0.358], ["H", 0.3333, 0.5, 0.358], ["H", 0.5, 0.8333, 0.358], ["H", 0.6667, 0.6667, 0.358], ["H", 0.6667, 0.1667, 0.358], ["H", 0.8333, 0.5, 0.358], ["H", 0.0, 0.8333, 0.358], ["H", 1.0, 0.3333, 0.358], ["Ga", 0.9991, 0.5012, 0.0007], ["Ga", 0.1651, 0.836, 0.0012], ["Ga", 0.0018, 0.0028, 0.0003], ["Ga", 0.168, 0.3364, 0.9984], ["Ga", 0.3336, 0.6672, 0.002], ["Ga", 0.3312, 0.1689, 0.9966], ["Ga", 0.4973, 0.5007, 0.999], ["Ga", 0.6672, 0.8351, 0.9974], ["Ga", 0.5, 0.0032, 0.001], ["Ga", 0.6643, 0.3332, 0.9995], ["Ga", 0.8337, 0.67, 0.0011], ["Ga", 0.8343, 0.1688, 0.0006], ["N", 0.1661, 0.6688, 0.0143], ["N", 0.3327, 0.0038, 0.0141], ["N", 0.1677, 0.1697, 0.0139], ["N", 0.3331, 0.5002, 0.015], ["N", 0.502, 0.8361, 0.0136], ["N", 0.4978, 0.3339, 0.0134], ["N", 0.6646, 0.668, 0.0132], ["N", 0.8329, 0.9998, 0.0135], ["N", 0.6668, 0.1691, 0.0149], ["N", 0.8315, 0.5008, 0.0138], ["N", 1.0, 0.8363, 0.0153], ["N", 0.0019, 0.3363, 0.0141], ["Ga", 0.1665, 0.667, 0.0582], ["Ga", 0.3334, 0.0016, 0.0577], ["Ga", 0.1676, 0.1674, 0.0574], ["Ga", 0.3331, 0.4989, 0.0581], ["Ga", 0.5011, 0.8341, 0.0577], ["Ga", 0.499, 0.3329, 0.0572], ["Ga", 0.6657, 0.6668, 0.0574], ["Ga", 0.8331, 0.9995, 0.0575], ["Ga", 0.6667, 0.1673, 0.0581], ["Ga", 0.8326, 0.4997, 0.0579], ["Ga", 0.0001, 0.8342, 0.0585], ["Ga", 0.001, 0.3336, 0.0578], ["N", 0.0, 0.5, 0.0724], ["N", 0.1667, 0.8333, 0.0724], ["N", 0.0, 0.0, 0.0724], ["N", 0.1667, 0.3333, 0.0724], ["N", 0.3333, 0.6667, 0.0724], ["N", 0.3333, 0.1667, 0.0724], ["N", 0.5, 0.5, 0.0724], ["N", 0.6667, 0.8333, 0.0724], ["N", 0.5, 0.0, 0.0724], ["N", 0.6667, 0.3333, 0.0724], ["N", 0.8333, 0.6667, 0.0724], ["N", 0.8333, 0.1667, 0.0724], ["Ga", 0.0, 0.5, 0.1162], ["Ga", 0.1667, 0.8333, 0.1162], ["Ga", 0.0, 0.0, 0.1162], ["Ga", 0.1667, 0.3333, 0.1162], ["Ga", 0.3333, 0.6667, 0.1162], ["Ga", 0.3333, 0.1667, 0.1162], ["Ga", 0.5, 0.5, 0.1162], ["Ga", 0.6667, 0.8333, 0.1162], ["Ga", 0.5, 0.0, 0.1162], ["Ga", 0.6667, 0.3333, 0.1162], ["Ga", 0.8333, 0.6667, 0.1162], ["Ga", 0.8333, 0.1667, 0.1162], ["N", 0.1667, 0.6667, 0.1305], ["N", 0.3333, 1.0, 0.1305], ["N", 0.1667, 0.1667, 0.1305], ["N", 0.3333, 0.5, 0.1305], ["N", 0.5, 0.8333, 0.1305], ["N", 0.5, 0.3333, 0.1305], ["N", 0.6667, 0.6667, 0.1305], ["N", 0.8333, 1.0, 0.1305], ["N", 0.6667, 0.1667, 0.1305], ["N", 0.8333, 0.5, 0.1305], ["N", 0.0, 0.8333, 0.1305], ["N", 1.0, 0.3333, 0.1305], ["Ga", 0.1667, 0.6667, 0.1742], ["Ga", 0.3333, 1.0, 0.1742], ["Ga", 0.1667, 0.1667, 0.1742], ["Ga", 0.3333, 0.5, 0.1742], ["Ga", 0.5, 0.8333, 0.1742], ["Ga", 0.5, 0.3333, 0.1742], ["Ga", 0.6667, 0.6667, 0.1742], ["Ga", 0.8333, 1.0, 0.1742], ["Ga", 0.6667, 0.1667, 0.1742], ["Ga", 0.8333, 0.5, 0.1742], ["Ga", 0.0, 0.8333, 0.1742], ["Ga", 1.0, 0.3333, 0.1742], ["N", 0.0, 0.5, 0.1885], ["N", 0.1667, 0.8333, 0.1885], ["N", 0.0, 0.0, 0.1885], ["N", 0.1667, 0.3333, 0.1885], ["N", 0.3333, 0.6667, 0.1885], ["N", 0.3333, 0.1667, 0.1885], ["N", 0.5, 0.5, 0.1885], ["N", 0.6667, 0.8333, 0.1885], ["N", 0.5, 0.0, 0.1885], ["N", 0.6667, 0.3333, 0.1885], ["N", 0.8333, 0.6667, 0.1885], ["N", 0.8333, 0.1667, 0.1885], ["Ga", 0.0, 0.5, 0.2323], ["Ga", 0.1667, 0.8333, 0.2323], ["Ga", 0.0, 0.0, 0.2323], ["Ga", 0.1667, 0.3333, 0.2323], ["Ga", 0.3333, 0.6667, 0.2323], ["Ga", 0.3333, 0.1667, 0.2323], ["Ga", 0.5, 0.5, 0.2323], ["Ga", 0.6667, 0.8333, 0.2323], ["Ga", 0.5, 0.0, 0.2323], ["Ga", 0.6667, 0.3333, 0.2323], ["Ga", 0.8333, 0.6667, 0.2323], ["Ga", 0.8333, 0.1667, 0.2323], ["N", 0.1667, 0.6667, 0.2466], ["N", 0.3333, 1.0, 0.2466], ["N", 0.1667, 0.1667, 0.2466], ["N", 0.3333, 0.5, 0.2466], ["N", 0.5, 0.8333, 0.2466], ["N", 0.5, 0.3333, 0.2466], ["N", 0.6667, 0.6667, 0.2466], ["N", 0.8333, 1.0, 0.2466], ["N", 0.6667, 0.1667, 0.2466], ["N", 0.8333, 0.5, 0.2466], ["N", 0.0, 0.8333, 0.2466], ["N", 1.0, 0.3333, 0.2466], ["H", 0.3333, 1.0, 0.2694], ["H", 0.1667, 0.1667, 0.2694], ["H", 0.3333, 0.5, 0.2694], ["H", 0.5, 0.8333, 0.2694], ["H", 0.6667, 0.6667, 0.2694], ["H", 0.6667, 0.1667, 0.2694], ["H", 0.8333, 0.5, 0.2694], ["H", 0.0, 0.8333, 0.2694], ["H", 1.0, 0.3333, 0.2694], ["Hf", 0.1478, 0.8362, 0.8708], ["O", 0.8578, 0.6774, 0.6667], ["O", 0.7152, 0.8011, 0.8674], ["O", 0.4937, 0.7541, 0.7652], ["O", 0.8288, 0.3525, 0.9051], ["Hf", 0.4536, 0.9263, 0.7483], ["Nb", 0.1556, 0.1769, 0.9345], ["O", 0.0233, 0.014, 0.9585], ["O", 0.5934, 0.6986, 0.811], ["O", 0.4969, 0.1524, 0.911], ["N", 0.3234, 0.1677, 0.9527], ["O", 0.1515, 0.3073, 0.6669], ["Nb", 0.6596, 0.8361, 0.9144], ["O", 0.8683, 0.9221, 0.8169], ["O", 0.4136, 0.9284, 0.7916], ["O", 0.8545, 0.1101, 0.7348], ["Nb", 0.9418, 0.7297, 0.7508], ["N", 0.0351, 0.6576, 0.7258], ["O", 0.6458, 0.3199, 0.9579], ["O", 0.9408, 0.2029, 0.8019], ["O", 0.8075, 0.3172, 0.7219], ["O", 0.8182, 0.1562, 0.6703], ["O", 0.5279, 0.2799, 0.7095], ["O", 0.4941, 0.0174, 0.9595], ["N", 0.996, 0.5742, 0.787], ["Nb", 0.3484, 0.0208, 0.6885], ["O", 0.6026, 0.9218, 0.7177], ["O", 0.4855, 0.6649, 0.91], ["O", 0.9946, 0.5094, 0.9591], ["N", 0.5209, 0.0442, 0.6737], ["O", 0.7582, 0.6781, 0.7264], ["Hf", 0.5057, 0.3474, 0.931], ["Nb", 0.6407, 0.3192, 0.7472], ["Nb", 0.141, 0.1568, 0.6865], ["O", 0.4923, 0.8585, 0.8492], ["Hf", 0.9508, 0.0179, 0.8637], ["O", 0.3228, 0.0025, 0.8494], ["Nb", 0.3265, 0.5225, 0.9323], ["N", 0.3222, 0.1536, 0.7877], ["N", 0.6433, 0.2978, 0.7913], ["Hf", 0.7249, 0.3892, 0.8685], ["N", 0.2918, 0.1433, 0.6676], ["Hf", 0.9814, 0.4616, 0.7464], ["N", 0.8764, 0.4033, 0.8347], ["N", 0.1917, 0.407, 0.8398], ["Hf", 0.1645, 0.2812, 0.7979], ["N", 0.0032, 0.682, 0.9075], ["O", 0.6669, 0.8344, 0.9559], ["Hf", 0.1026, 0.5304, 0.8219], ["Hf", 0.2993, 0.5649, 0.7578], ["Hf", 0.774, 0.1777, 0.8259], ["N", 0.606, 0.1898, 0.851], ["Nb", 0.9796, 0.8227, 0.9315], ["O", 0.9969, 0.8882, 0.724], ["Nb", 0.4884, 0.8212, 0.8088], ["O", 0.8279, 0.0981, 0.8579], ["O", 0.7874, 0.6559, 0.7886], ["N", 0.249, 0.2286, 0.7235], ["O", 0.1495, 0.499, 0.7225], ["N", 0.4045, 0.2988, 0.8453], ["Hf", 0.6116, 0.6466, 0.7631], ["O", 0.1652, 0.8521, 0.9597], ["Nb", 0.4342, 0.3875, 0.7116], ["O", 0.1523, 0.9739, 0.9111], ["Nb", 0.8464, 0.028, 0.7756], ["O", 0.0329, 0.5289, 0.6675], ["Nb", 0.0037, 0.5163, 0.9189], ["O", 0.7683, 0.8493, 0.7613], ["O", 0.5507, 0.4345, 0.7505], ["O", 0.3343, 0.6622, 0.6682], ["O", 0.4734, 0.4615, 0.6716], ["N", 0.0869, 0.1726, 0.894], ["Nb", 0.1572, 0.6621, 0.694], ["O", 0.3444, 0.4395, 0.7797], ["N", 0.1787, 0.3369, 0.9557], ["O", 0.0841, 0.8681, 0.7754], ["O", 0.0616, 0.1095, 0.7699], ["O", 0.8616, 0.7059, 0.9607], ["N", 0.6376, 0.9914, 0.9072], ["O", 0.3358, 0.7513, 0.7222], ["O", 0.105, 0.4199, 0.7772], ["Nb", 0.4349, 0.1757, 0.8249], ["N", 0.9811, 0.9849, 0.6711], ["Nb", 0.2382, 0.3013, 0.8644], ["O", 0.2985, 0.6573, 0.8012], ["Nb", 0.8085, 0.4883, 0.8024], ["O", 0.3321, 0.6405, 0.9613], ["N", 0.2054, 0.8355, 0.6717], ["Nb", 0.7302, 0.1197, 0.7073], ["O", 0.7517, 0.5541, 0.8407], ["O", 0.1201, 0.1437, 0.8368], ["N", 0.6772, 0.7976, 0.6723], ["O", 0.1718, 0.5166, 0.9095], ["N", 0.6781, 0.0013, 0.7957], ["Hf", 0.4929, 0.7306, 0.6969], ["Nb", 0.3268, 0.9851, 0.9348], ["O", 0.8059, 0.4955, 0.7528], ["Nb", 0.202, 0.0513, 0.7577], ["N", 0.3175, 0.8757, 0.9025], ["Hf", 0.4911, 0.0017, 0.8764], ["O", 0.9792, 0.845, 0.8571], ["O", 0.5981, 0.1237, 0.7403], ["N", 0.3175, 0.9952, 0.731], ["O", 0.3401, 0.3625, 0.9077], ["N", 0.4574, 0.5736, 0.7258], ["O", 0.8642, 0.8791, 0.9112], ["Hf", 0.6814, 0.169, 0.9341], ["O", 0.4825, 0.488, 0.9572], ["Nb", 0.8401, 0.802, 0.6905], ["Nb", 0.7618, 0.7435, 0.8329], ["O", 0.6361, 0.4476, 0.8991], ["O", 0.1358, 0.6759, 0.8507], ["O", 0.8177, 0.173, 0.9604]]}, "definitions": "The barrier for holes is the channel's valence edge less the insulator's, and that for electrons is the insulator's conduction edge less the channel's. By our own rule, the glass's valence edge passes over one filled level for every 20 anions, which in oxides usually puts it 0.2 to 0.7 eV under the highest, and with nitrogen can put it further. Its conduction edge passes over up to as many empty levels that are spread over fewer than ten atoms.", "run_times": ["r²SCAN and HSE06 on the channel's crystal (4 atoms): 11 s on 16 vCPUs (Intel Xeon).", "melt, quench and vibrations of the glass with PET-MAD, 6 runs (105 atoms): 1,470 to 2,579 s each on 4 vCPUs (AMD EPYC).", "r²SCAN relaxation of the glass in the DFT code, 6 runs (105 atoms): 339 to 1,140 s each on 16 vCPUs (AMD EPYC, Intel Xeon).", "levels of the glass in the DFT code, once with HSE06 and twice with dielectric-dependent PBE0, 6 runs (105 atoms): 449 to 666 s each on 16 vCPUs (AMD EPYC, Intel Xeon).", "melt and quench of the insulator on the channel with PET-MAD, 10 runs (281 atoms): 841 to 1,928 s each on 16 vCPUs (AMD EPYC, Intel Xeon).", "r²SCAN relaxation of the stack in the DFT code, 10 runs (371 atoms): 485 to 1,238 s each on 16 vCPUs (AMD EPYC, Intel Xeon)."]}